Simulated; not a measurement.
{"formula": "Na2Ca3US6", "space_group": "C2/m", "property": "relaxed structure and formation energy", "method": {"name": "r²SCAN", "program": "dft", "known_error": "On compounds of Pa to Cm in our tests, with or without rVV10, it missed over 50 measured formation enthalpies by 0.07 to 0.08 eV per atom and 147 volumes by 2.2% on average. Its competing phases and elements may have used any of our builds. Put on one zero, their energies agreed within 0.13 meV per atom in nine of ten, but about one magnetic run in fifty ended in another state."}, "notes": ["A learned potential took the relaxation's first steps, and DFT finished it. No distortion of lower symmetry was looked for, except any that an order of spins or orbitals brings, so the crystal may be unstable against one.", "The values with spin–orbit coupling rest on a further run, with no atom moved and the spins started along c. All the others leave it out. With Pa to Cm we haven't tested the coupling's effect on the formation energy against measurement, and it can differ much between functionals and between programs.", "The hull is built from a list of measured and predicted phases of these elements, in the same method. Most of those were relaxed by a learned potential and then loosely by DFT, which in a few left the potential's cell as it was.", "In our tests the cohesive energies of Th to Cm missed by up to 1 eV per atom.", "A label such as Ca1 counts that element's sites, in the structure's order.", "The formation energy is relative to bcc Na, fcc Ca, α-U and orthorhombic S₈.", "Our list of phases has no other structure of this formula, so none was compared.", "A partly filled 5f shell has several states in r²SCAN, and a calculation can end in one that is up to 0.1 eV per atom above the lowest, with another gap and another ranking of the magnetic orders.", "The moments on uranium are the spins alone, without the orbital moment, which opposes the spin and is usually as large or larger. The real moments on uranium, and their order, may be quite different, or they may vanish.", "Uranium has no stable isotope, so this crystal is radioactive.", "Its gap is called direct or indirect in the zone of the magnetic cell, which is twice as large as the crystal's primitive cell and folds its bands. r²SCAN puts the filled 5f levels of uranium too high and the empty ones too low, so the real gap may be much wider than r²SCAN's.", "r²SCAN can choose the wrong magnetic order, or give one to a crystal that really has none."], "structure": {"cell": {"a": 6.998, "b": 12.066, "c": 6.922, "beta": 109.45}, "sites": [["Na", "4g", 0, 0.1665, 0], ["Ca", "2c", 0, 0, 0.5], ["Ca", "4h", 0, 0.3292, 0.5], ["U", "2b", 0, 0.5, 0], ["S", "4i", 0.2681, 0, 0.2454], ["S", "8j", 0.2431, 0.3415, 0.2515]], "relaxed_in": "r²SCAN", "before_relaxation": {"source": "a calculated one from the Alexandria database", "space_group": "C2/m", "cell": {"a": 7.014, "b": 12.115, "c": 6.949, "beta": 109.68}, "sites": [["Na", "4g", 0, 0.166, 0], ["Ca", "2c", 0, 0, 0.5], ["Ca", "4h", 0, 0.3298, 0.5], ["U", "2b", 0, 0.5, 0], ["S", "4i", 0.2697, 0, 0.2453], ["S", "8j", 0.2412, 0.3424, 0.2509]]}}, "values": {"formation_energy_eV_per_atom": -2.073, "energy_above_hull_meV_per_atom": 17, "cohesive_energy_eV_per_atom": 4.71, "band_gap_eV": 0.9, "gap_is_direct": false, "least_direct_gap_eV": 0.92, "density_g_per_cm3": 3.59, "volume_Å3_per_atom": 22.96, "magnetic_order": "antiferromagnetic", "kind_of_order_is_decided_in_this_method": true, "net_moment_μB_per_formula_unit": 0.0, "formation_energy_with_spin_orbit_eV_per_atom": -2.073, "band_gap_with_spin_orbit_eV": 0.82, "dimensions_of_bonding": 3, "is_polar": false, "nearest_neighbours_Å": {"U–S": 2.71, "Ca–S": 2.79, "Na–S": 2.88}, "neighbours": {"Na": "6 S (2 at 2.88, 2 at 2.89 and 2 at 2.90 Å) [NaS₆ octahedron, angles 85 to 92°]", "Ca1": "6 S (4 at 2.79 and 2 at 2.97 Å) [CaS₆ octahedron, angles 86 to 94°]", "Ca2": "6 S (2 at 2.80, 2 at 2.84 and 2 at 2.89 Å) [CaS₆ octahedron, angles 85 to 93°]", "U": "6 S (2 at 2.71 and 4 at 2.76 Å) [US₆ octahedron]", "S1": "1 U at 2.71 Å, 3 Ca (2 at 2.84 and 1 at 2.97 Å) and 2 Na at 2.88 Å", "S2": "1 U at 2.76 Å, 3 Ca (1 at 2.79, 1 at 2.80 and 1 at 2.89 Å) and 2 Na at 2.89 and 2.90 Å"}, "shortest_distances_of_other_pairs_Å": {"Ca–Ca": 3.97, "Na–Ca": 3.98}, "lowest_mixture_of_other_formulas": [{"formula": "CaS", "space_group": "Fm-3m", "share_of_atoms": 0.5, "formation_energy_eV_per_atom": -2.461, "structure_is_from": "the Materials Project"}, {"formula": "Na2US3", "space_group": "C2/m", "share_of_atoms": 0.5, "formation_energy_eV_per_atom": -1.719, "structure_is_from": "the Materials Project"}], "energy_above_that_mixture_meV_per_atom": 17}, "notes_on_the_results": {"notes": ["Through its 6 S, Na shares edges with 3 Na, 6 Ca and 3 U, and corners with 6 Ca. Through its 6 S, each Ca shares edges with 4 Na, 6 Ca and 2 U, and corners with 4 Na and 2 U. Through its 6 S, U shares edges with 6 Na and 6 Ca, and corners with 6 Ca."]}, "run_times": {"relaxation_and_ground_state": ["The learned potential PET-OMat, first guess at the structure, which DFT may not use (12 atoms): 8 s on 4 vCPUs (Intel Xeon).", "r²SCAN single point, 6 runs: from 17 s (12 atoms, 36 k-points, light settings) to 62 s (24 atoms, 18 k-points, spin-polarised, light settings) on 4 vCPUs (Intel Xeon), summing to 3.5 min.", "r²SCAN single point, 7 runs (spin-polarised): from 9 s (24 atoms, 20 k-points, light settings) to 57 s (24 atoms, 80 k-points) on 16 vCPUs (Intel Xeon), summing to 2.9 min.", "r²SCAN relaxation, 2 runs (spin-polarised): 2.3 min (12 atoms, 80 k-points, 6 steps) and 4.3 min (24 atoms, 50 k-points, 4 steps) on 16 vCPUs (Intel Xeon).", "r²SCAN single point with band energies, 3 runs (24 atoms, spin-polarised): from 29 s (24 k-points, bands at 12 k-points) to 1.7 min (80 k-points, bands at 156 k-points) on 16 vCPUs (Intel Xeon), summing to 3.1 min.", "r²SCAN+SOC single point with band energies (24 atoms, 24 k-points, bands at 12 k-points): 1.8 min on 16 vCPUs (Intel Xeon).", "Together these used 4.1 vCPU-hours."]}}